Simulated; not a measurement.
{"formula": "CsRbMnF6", "space_group": "F-43m", "property": "band gap", "method": {"name": "HSE06, without phonons or spin–orbit coupling", "program": "dft", "known_error": "In our tests on 44 magnetic insulators of 3d metals, HSE06 missed the measured gap, mostly an edge of absorption, by 0.7 eV on average, and was usually too wide."}, "notes": ["The least direct gap is taken within one spin.", "Excitations within a partly filled d shell can absorb light far below this gap.", "The remaining notes are on the crystal's structure and ground state.", "r²SCAN+U can choose the wrong magnetic order, or give one to a crystal that really has none."], "caution": "The crystal's structure or ground state is in some doubt; see the notes after the results.", "structure": {"cell": {"a": 8.745}, "sites": [["Cs", "4a", 0, 0, 0], ["Rb", "4b", 0.5, 0.5, 0.5], ["Mn", "4c", 0.25, 0.25, 0.25], ["F", "24g", 0.0425, 0.25, 0.25]], "relaxed_in": "r²SCAN+U (U = 1.7 eV on Mn)", "starting_structure": "a calculated one from the Materials Project"}, "values": {"band_gap_eV": 5.58, "gap_type": "indirect", "valence_top_at": "Γ", "conduction_bottom_at": "X", "least_direct_gap_eV": 5.74, "least_direct_gap_at": "X", "sizes_of_the_largest_moments_within_atomic_spheres_μB": {"Mn": 2.54}}, "ground_state": {"method": "r²SCAN+U", "program": "dft", "energy_above_hull_meV_per_atom": 7, "band_gap_eV": 4.01, "magnetic_order": "ferromagnetic", "kind_of_order_is_decided_in_this_method": false}, "notes_on_the_results": {"notes": ["Both edges belong to the majority spin.", "The remaining notes are on the crystal's structure and ground state.", "The magnetic order is undecided, since the lowest states are too close to rank with confidence.", "The gap depends on the order: in r²SCAN+U and on the same k-points, another state, with opposed spins and no net moment, has a gap that is 0.11 eV wider."]}, "run_times": {"this_property": ["HSE06 single point with band energies (9 atoms, 3×3×3 k-mesh, bands at 3 k-points, spin-polarised): 28 s on 16 vCPUs (Intel Xeon)."]}}